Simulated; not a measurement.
{"formula": "VNiP", "space_group": "P-62m", "property": "orbital make-up of the electronic states", "method": {"name": "r²SCAN, with Löwdin's projections of the states", "program": "our DFT code", "known_error": "In our tests on 61 crystals, our DFT code and VASP agreed within 0.05 eV on a centre and 1 point on a share nine times in ten, but another choice of orbitals often changes a share by 10 to 60% of itself, and typically moves a centre by 0.1 eV, or by 0.3 for an early metal's d and 0.7 for a metal's p."}, "notes": ["Our DFT code projects the states on free atoms' orbitals, made orthogonal by Löwdin's method, and our own script averages over energy, so counts and shares are approximate.", "A shell's centre is the mean energy of the middle 80% of its filled states, over all its element's atoms, and its marks are the means around their 10% and 90% points. Its count includes its share of the bonds, so a formally empty shell has one too.", "Energies are from the Fermi level, and states are counted down to −12 eV, or −17 for V 3d and P 3p. A shell may have gaps between its marks, so its centre is a mean and needn't be a level. Weight in a distant band can pull a mark far out, and the centre too.", "Densities of states are of both spins, and are converged to about 5%, except beside narrow peaks and in dips. Those at the Fermi level are averaged over about 0.1 eV, so beside a steep edge they take in its tail.", "The rest of the states lies in shells that aren't named, such as most elements' outer s, or in no orbital, as between the atoms. Most metals' empty p shells aren't projected on, so their neighbours' counts and shares take in part of that weight.", "The remaining notes are on the crystal's structure and ground state.", "r²SCAN can give a metal moments that are too large, or that the real one lacks, and can choose the wrong order."], "caution": "The crystal's structure or ground state is in some doubt; see the notes after the results.", "values": {"filled_shells": {"V 3d": {"electrons_per_atom": 4.1, "centre_eV": -2.25, "lower_mark_eV": -6.1, "upper_mark_eV": -0.3}, "Ni 3d": {"electrons_per_atom": 8.8, "centre_eV": -2.88, "lower_mark_eV": -5.1, "upper_mark_eV": -1.2}, "P 3p": {"electrons_per_atom": 3.9, "centre_eV": -5.56, "lower_mark_eV": -7.6, "upper_mark_eV": -2.5}}, "states_at_the_fermi_level_per_eV_per_atom": 0.73, "mean_states_per_eV_per_atom_in_ranges_from_the_fermi_level": {"−1.5 to 0 eV": 0.75, "−0.3 to 0 eV": 0.64, "0 to 0.3 eV": 0.63, "0 to 1.5 eV": 0.67}, "shares_at_the_fermi_level_percent": {"V 3d": 66, "Ni 3d": 22, "P 3p": 7, "the rest": 5}, "states_at_the_fermi_level_per_eV_per_atom_of_its_element": {"V 3d": 1.44, "Ni 3d": 0.49, "P 3p": 0.15}}, "structure": {"cell": {"a": 5.837, "c": 3.576}, "sites": [["V", "3f", 0.4097, 0, 0], ["Ni", "3g", 0.7449, 0, 0.5], ["P", "1a", 0, 0, 0], ["P", "2d", "1/3", "2/3", 0.5]], "relaxed_in": "r²SCAN", "starting_structure": "a calculated one from the Open Quantum Materials Database"}, "ground_state": {"method": "r²SCAN", "program": "our DFT code", "energy_above_hull_meV_per_atom": 18, "magnetic_order": "antiferromagnetic", "kind_of_order_is_decided_in_this_method": false}, "notes_on_the_results": {"notes": ["Within 1.5 eV of the Fermi level the density of states, per eV and atom and averaged over about 0.1 eV, is highest (1.15) at −1.30 eV. Within 1.5 eV of the Fermi level it is lowest (0.36) at −0.55 eV.", "The remaining notes are on the crystal's structure and ground state.", "The crystal lies 18 meV per atom above another structure of this formula, one from the Materials Project in space group Pnma.", "The magnetic order is undecided, since the lowest states are too close to rank with confidence.", "In its magnetic order, a distortion shifts atoms by up to 0.03 Å, which is averaged out in the structure that is given."]}, "run_times": {"this_property": ["Our DFT code, r²SCAN single point with density of states (18 atoms, 8×8×8 k-mesh, 15×15×15 k-mesh for the density of states, spin-polarised): 7.9 min on 16 vCPUs (AMD EPYC)."]}}